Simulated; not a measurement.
{"formula": "BaP2", "space_group": "Pc", "property": "band gap under pressure", "method": {"name": "r²SCAN+rVV10, from cells of slightly less and more volume with the shape and atoms relaxed, at 0 K", "program": "dft", "known_error": "In our tests of r²SCAN on nine mostly stiff crystals without moments, the gap's dE/d ln V was on average 1.0 eV from the measured one and its dE/dP 7 meV per GPa, though a soft crystal's error per GPa can be many times that."}, "caution": "Some of these results are doubtful; see the notes after them.", "values": {"gap_slope_with_pressure_meV_per_GPa": null, "gap_slope_with_log_volume_eV": null, "least_direct_gap_slope_with_log_volume_eV": null, "hydrostatic_bulk_modulus_GPa": null}, "structure": {"cell": {"a": 6.425, "b": 12.165, "c": 7.712, "beta": 127.36}, "sites": [["Ba", "2a", 0, 0.0887, 0], ["Ba", "2a", 0.2734, 0.2521, 0.6042], ["Ba", "2a", 0.5463, 0.4106, 0.2132], ["P", "2a", 0.0966, 0.4581, 0.2756], ["P", "2a", 0.4494, 0.047, 0.9341], ["P", "2a", 0.5906, 0.1221, 0.4574], ["P", "2a", 0.7056, 0.1424, 0.236], ["P", "2a", 0.8416, 0.3578, -0.0189], ["P", "2a", 0.951, 0.3743, 0.7549]], "relaxed_in": "r²SCAN+rVV10", "starting_structure": "a guess, made by putting other elements into another crystal's structure, and relaxing or resizing it with learned potentials"}, "ground_state": {"method": "r²SCAN+rVV10", "program": "dft", "energy_above_hull_meV_per_atom": 0, "band_gap_eV": 0.72, "magnetic_order": "none"}, "notes_on_the_results": {"notes": ["Under pressure the structure rearranges, with atoms moving by up to 0.19 Å, so the numbers that follow may be far off, and don't count as results. With 2% less and more volume (steps of 0.02 in ln V), and the shape and atoms relaxed, the pressure changes by +0.73 and −0.78 GPa, which is a bulk modulus of 37.9 GPa. Each 1% of volume changes a by 0.31%, b by 0.44% and c by 0.23%, and the angles too. The r²SCAN+rVV10 gap changes by −58 meV when squeezed and by +23 meV when stretched. Those make no single slope. The squeezed side alone gives a dE/d ln V of 2.88 eV and the stretched side 1.13, and neither counts as a result. The least direct gap changes by −58 meV when squeezed and by +23 meV when stretched. Those make no single slope. The squeezed side alone gives a dE/d ln V of 2.88 eV and the stretched side 1.13, and neither counts as a result.", "The remaining notes are on the crystal's structure and ground state.", "The crystal's relaxation moved far from the starting structure.", "The crystal's structure is within 0.1 Å of space group P2_1/c.", "At its size, the gap in r²SCAN+rVV10 is typically 20 to 40% too narrow, by our tests, and can be under half the real one."]}, "run_times": {"this_property": ["r²SCAN+rVV10 relaxation in a fixed cell, 9 runs (18 atoms, 84 k-points): from 15 s (1 step) to 77 s (8 steps) on 16 vCPUs (AMD EPYC), summing to 8.0 min.", "r²SCAN+rVV10 single point with band energies, 3 runs (18 atoms, 48 k-points): from 14 s (bands at 36 k-points) to 15 s (bands at 28 k-points) on 16 vCPUs (AMD EPYC), summing to 43 s.", "Together these used 2.3 vCPU-hours."]}}